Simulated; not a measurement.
{"formula": "LaYAu2Si2", "space_group": "P-3m1", "property": "Bader charges", "method": {"name": "r²SCAN, with Bader's analysis of the density", "program": "our DFT code", "known_error": "In our tests on over 100 crystals, our DFT code's and VASP's mean charges of an element differed by 0.01 e in the median, and by about 0.3 e at most, in perchlorates, where our DFT code's match a calculation with all the electrons."}, "notes": ["A Bader charge is not an oxidation state: in a salt it's usually smaller, and in an alloy it also counts how the atoms share the space.", "Our own script averages the atoms' charges, and gives any maximum of the density on a bond between two like atoms of a non-metal or metalloid to those atoms.", "Electrons between the atoms, as in an electride, count as an atom's unless the density has a maximum there.", "The values leave out spin–orbit coupling."], "values": {"mean_charges_e": {"La": 1.63, "Y": 1.84, "Au": -1.43, "Si": -0.3}, "mean_basin_volumes_Å3": {"La": 22.1, "Y": 15.2, "Au": 26.8, "Si": 20.4}}, "structure": {"cell": {"a": 4.317, "c": 8.164}, "sites": [["La", "1a", 0, 0, 0], ["Y", "1b", 0, 0, 0.5], ["Au", "2d", "1/3", "2/3", 0.2717], ["Si", "2d", "1/3", "2/3", 0.7428]], "relaxed_in": "r²SCAN", "starting_structure": "a calculated one from the Open Quantum Materials Database"}, "ground_state": {"method": "r²SCAN", "program": "our DFT code", "energy_above_hull_meV_per_atom": 0, "magnetic_order": "none"}, "run_times": {"this_property": ["Our DFT code, r²SCAN single point with Bader charges (6 atoms, 882 k-points): 17 s on 4 vCPUs (AMD EPYC)."]}}